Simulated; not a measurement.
{"formula": "Ca3Au3Ga8", "space_group": "C2/m", "property": "plasma frequency and Fermi velocity", "method": {"name": "r²SCAN", "program": "The DFT code and BoltzTraP2 26.3.1", "known_error": "In our tests on 28 metals, its plasma frequencies missed the measured ones by 13% in the median and were mostly too high, most of all in the magnets Fe and FeSn, at 1.7 and 2.6 times the measured."}, "notes": ["BoltzTraP2 interpolated the bands from 4324 irreducible k-points. The sums over the Fermi surface are at 300 K, without spin–orbit coupling. The plasma frequency is Drude's, unscreened. All electrons are taken to have one mean free path λ, which isn't calculated. Correlations that make electrons heavier are left out."], "values": {"plasma_frequency_eV": 4.03, "rms_fermi_velocity_1e5_m_per_s": 6.61, "resistivity_times_mean_free_path_1e-16_ohm_m2": 21.0, "lowest_plasma_frequency_eV": 3.49, "highest_plasma_frequency_eV": 4.87, "resistivity_times_mean_free_path_along_best_axis_1e-16_ohm_m2": 14.5, "resistivity_times_mean_free_path_along_worst_axis_1e-16_ohm_m2": 27.8}, "structure": {"cell": {"a": 15.949, "b": 4.354, "c": 9.693, "beta": 126.53}, "sites": [["Ca", "2a", 0, 0, 0], ["Ca", "4i", 0.2965, 0, 0.2926], ["Au", "2c", 0, 0, 0.5], ["Au", "4i", 0.3499, 0, 0.9872], ["Ga", "4i", 0.1456, 0, 0.864], ["Ga", "4i", 0.1465, 0, 0.4284], ["Ga", "4i", 0.3404, 0, 0.7107], ["Ga", "4i", 0.497, 0, 0.6834]], "relaxed_in": "r²SCAN", "starting_structure": "a calculated one from the Alexandria database"}, "ground_state": {"method": "r²SCAN", "program": "dft", "energy_above_hull_meV_per_atom": 44, "magnetic_order": "none"}, "notes_on_the_results": {"notes": ["The plasma frequency is 4.87 eV along b, 3.57 at 10° from the normal to the bc plane and 3.49 at 10° from c, with a root mean square of 4.03. On their own k-mesh, these sums have 0.27 states per eV and atom at the Fermi level.", "The resistivity times λ is 14.5 × 10⁻¹⁶ Ω m² along b, 26.1 at 3° from the normal to the bc plane and 27.8 at 3° from c, with a harmonic mean of 21.0."]}, "run_times": {"this_property": ["r²SCAN single point with band energies, 12 runs (14 atoms, 160 k-points): from 15 s (bands at 85 k-points) to 59 s (bands at 1,441 k-points) on 16 vCPUs (AMD EPYC), summing to 7.8 min.", "BoltzTraP2, band interpolation and Boltzmann transport, 4 runs (14 atoms, 6 bands): from 3 s (85 irreducible k-points) to 15 s (1,566 irreducible k-points) on 4 vCPUs (AMD EPYC), summing to 28 s.", "BoltzTraP2, band interpolation and Boltzmann transport (14 atoms, 6 bands, 4,324 irreducible k-points): 57 s on 32 vCPUs (AMD EPYC).", "Together these used 2.6 vCPU-hours."]}}